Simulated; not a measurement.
{"material": "amorphous Mg₀.₇La₀.₃O₁.₁₅ on GaN", "family": "amorphous insulators on GaN and silicon carbide", "design": {"channel": "GaN", "host": "Mg", "guest": "La", "share": 0.3, "nitrogen": 0}, "what": "one periodic stack of amorphous Mg₀.₇La₀.₃O₁.₁₅ and GaN(0001), with two interfaces", "formula": "Ga120La16Mg38H18N120O71", "method": "Quenched from the melt with the learned potential PET-MAD, and partly relaxed in r²SCAN with the channel's inner planes held. The barriers use this stack's line-up, HSE06 edges for the channel, and dielectric-dependent PBE0 edges for the vibrating glass. The channel is two mirrored halves, whose backs are capped with hydrogen and face each other across a gap.", "check_against_measurements": {"summary": "Barriers for holes were compared with 18 photoemission values from three groups, mostly of simple oxides on GaN. A change of insulator within one group's values was 0.63 eV off, against 1.03 eV for predicting no change, but among the metal oxides alone it was hardly better than predicting no change. Barriers for electrons failed the same check (1.6 eV off, no better than no change), and oxynitrides, the interface's own dipole and the other properties are unchecked.", "properties": {"barrier for holes": {"bar": "missed, with an error in a change of 0.63 eV, where 0.5 was allowed and predicting no change gives 1.03", "least_change_taken_as_resolved": "0.65 eV"}}, "failed": {"barrier for electrons": "an error in a change of 1.63 eV, against a bar of 0.50 and 1.60 for predicting no change"}}, "known_limit": "Against 12 measured cases on GaN and SiC, ten of this method's conduction edges were within about 0.8 eV, as often high as low. MgO's was about 3 eV too low, and that of an oxide of Al and Ti 1.5 eV too high. So a change in the barrier for electrons between insulators was no better than predicting none.", "caveats": ["By our own rule, a cell is partly crystallised if its cations' strongest Bragg peak is over half a perfect crystal's. Glassy ones have 0.15 to 0.4 of it, and some lie between.", "The hybrid's gaps of these glasses can miss those of real films by about 2 eV either way. Silica's is 9.9 eV against a measured 8.9 (Afanas'ev and Stesmans, 2000), and MgO's barriers on GaN are 2.3 eV for holes and 0.1 for electrons, against a measured 1.2 and 2.8 (Supardan and colleagues, 2019)."], "why_null": "On GaN, this method put the conduction edge about 3 eV too low for MgO, and 1.5 eV too high for an oxide of Al and Ti, so it gives no barrier for electrons for insulators like those.", "against_photoemission": "This very pair wasn't compared. In the check's MgO on GaN, the insulator's conduction edge over the channel's valence edge is 2.91 eV below one group's measured value, and the barrier for holes is 1.12 eV above one group's measured value. This design may miss by another amount.", "quench_ps": 13.8, "partly_crystallised": false, "strongest_bragg_peak_of_the_cations": 0.387, "barriers_ev": {"electrons": null, "holes": 1.384}, "r2scan_gap_at_one_k_point_ev": 2.422, "largest_force_left_ev_angstrom": 0.261, "structure_from_learned_potential": {"lattice_angstrom": [[9.567, 5.524, 0.0], [-9.567, 5.524, 0.0], [0.0, 0.0, 46.818]], "sites_fractional": [["Ga", 0.9997, 0.4981, 0.5999], ["Ga", 0.1656, 0.8332, 0.5993], ["Ga", 0.0004, 0.0021, 0.6005], ["Ga", 0.1662, 0.3312, 0.6004], ["Ga", 0.3252, 0.6654, 0.5983], ["Ga", 0.3298, 0.1662, 0.6005], ["Ga", 0.4975, 0.499, 0.5985], ["Ga", 0.6634, 0.8315, 0.5978], ["Ga", 0.5019, 0.0032, 0.5993], ["Ga", 0.6629, 0.3309, 0.5992], ["Ga", 0.8322, 0.6642, 0.5995], ["Ga", 0.8312, 0.1669, 0.5998], ["N", 0.1607, 0.6658, 0.585], ["N", 0.3331, 0.0011, 0.5862], ["N", 0.1655, 0.1659, 0.5857], ["N", 0.3304, 0.4998, 0.5857], ["N", 0.4956, 0.8328, 0.5855], ["N", 0.4966, 0.3313, 0.5858], ["N", 0.666, 0.6651, 0.5853], ["N", 0.8327, 0.0001, 0.5862], ["N", 0.6666, 0.1673, 0.5852], ["N", 0.832, 0.4973, 0.5861], ["N", 0.9982, 0.8338, 0.5866], ["N", 0.9998, 0.3318, 0.5861], ["Ga", 0.1656, 0.6665, 0.5435], ["Ga", 0.3335, 0.0005, 0.5442], ["Ga", 0.1667, 0.1666, 0.5441], ["Ga", 0.3327, 0.4996, 0.5439], ["Ga", 0.4993, 0.8335, 0.5437], ["Ga", 0.4994, 0.3327, 0.5439], ["Ga", 0.6668, 0.6663, 0.5437], ["Ga", 0.834, 0.0005, 0.5441], ["Ga", 0.6669, 0.1668, 0.5437], ["Ga", 0.8334, 0.4996, 0.5441], ["Ga", 0.9998, 0.8336, 0.5443], ["Ga", 0.0002, 0.3332, 0.5442], ["N", 0.0, 0.5, 0.5301], ["N", 0.1667, 0.8333, 0.5301], ["N", 0.0, 0.0, 0.5301], ["N", 0.1667, 0.3333, 0.5301], ["N", 0.3333, 0.6667, 0.5301], ["N", 0.3333, 0.1667, 0.5301], ["N", 0.5, 0.5, 0.5301], ["N", 0.6667, 0.8333, 0.5301], ["N", 0.5, 0.0, 0.5301], ["N", 0.6667, 0.3333, 0.5301], ["N", 0.8333, 0.6667, 0.5301], ["N", 0.8333, 0.1667, 0.5301], ["Ga", 0.0, 0.5, 0.4883], ["Ga", 0.1667, 0.8333, 0.4883], ["Ga", 0.0, 0.0, 0.4883], ["Ga", 0.1667, 0.3333, 0.4883], ["Ga", 0.3333, 0.6667, 0.4883], ["Ga", 0.3333, 0.1667, 0.4883], ["Ga", 0.5, 0.5, 0.4883], ["Ga", 0.6667, 0.8333, 0.4883], ["Ga", 0.5, 0.0, 0.4883], ["Ga", 0.6667, 0.3333, 0.4883], ["Ga", 0.8333, 0.6667, 0.4883], ["Ga", 0.8333, 0.1667, 0.4883], ["N", 0.1667, 0.6667, 0.4747], ["N", 0.3333, 1.0, 0.4747], ["N", 0.1667, 0.1667, 0.4747], ["N", 0.3333, 0.5, 0.4747], ["N", 0.5, 0.8333, 0.4747], ["N", 0.5, 0.3333, 0.4747], ["N", 0.6667, 0.6667, 0.4747], ["N", 0.8333, 1.0, 0.4747], ["N", 0.6667, 0.1667, 0.4747], ["N", 0.8333, 0.5, 0.4747], ["N", 0.0, 0.8333, 0.4747], ["N", 1.0, 0.3333, 0.4747], ["Ga", 0.1667, 0.6667, 0.4329], ["Ga", 0.3333, 1.0, 0.4329], ["Ga", 0.1667, 0.1667, 0.4329], ["Ga", 0.3333, 0.5, 0.4329], ["Ga", 0.5, 0.8333, 0.4329], ["Ga", 0.5, 0.3333, 0.4329], ["Ga", 0.6667, 0.6667, 0.4329], ["Ga", 0.8333, 1.0, 0.4329], ["Ga", 0.6667, 0.1667, 0.4329], ["Ga", 0.8333, 0.5, 0.4329], ["Ga", 0.0, 0.8333, 0.4329], ["Ga", 1.0, 0.3333, 0.4329], ["N", 0.0, 0.5, 0.4192], ["N", 0.1667, 0.8333, 0.4192], ["N", 0.0, 0.0, 0.4192], ["N", 0.1667, 0.3333, 0.4192], ["N", 0.3333, 0.6667, 0.4192], ["N", 0.3333, 0.1667, 0.4192], ["N", 0.5, 0.5, 0.4192], ["N", 0.6667, 0.8333, 0.4192], ["N", 0.5, 0.0, 0.4192], ["N", 0.6667, 0.3333, 0.4192], ["N", 0.8333, 0.6667, 0.4192], ["N", 0.8333, 0.1667, 0.4192], ["Ga", 0.0, 0.5, 0.3774], ["Ga", 0.1667, 0.8333, 0.3774], ["Ga", 0.0, 0.0, 0.3774], ["Ga", 0.1667, 0.3333, 0.3774], ["Ga", 0.3333, 0.6667, 0.3774], ["Ga", 0.3333, 0.1667, 0.3774], ["Ga", 0.5, 0.5, 0.3774], ["Ga", 0.6667, 0.8333, 0.3774], ["Ga", 0.5, 0.0, 0.3774], ["Ga", 0.6667, 0.3333, 0.3774], ["Ga", 0.8333, 0.6667, 0.3774], ["Ga", 0.8333, 0.1667, 0.3774], ["N", 0.1667, 0.6667, 0.3637], ["N", 0.3333, 1.0, 0.3637], ["N", 0.1667, 0.1667, 0.3637], ["N", 0.3333, 0.5, 0.3637], ["N", 0.5, 0.8333, 0.3637], ["N", 0.5, 0.3333, 0.3637], ["N", 0.6667, 0.6667, 0.3637], ["N", 0.8333, 1.0, 0.3637], ["N", 0.6667, 0.1667, 0.3637], ["N", 0.8333, 0.5, 0.3637], ["N", 0.0, 0.8333, 0.3637], ["N", 1.0, 0.3333, 0.3637], ["H", 0.3333, 1.0, 0.3419], ["H", 0.1667, 0.1667, 0.3419], ["H", 0.3333, 0.5, 0.3419], ["H", 0.5, 0.8333, 0.3419], ["H", 0.6667, 0.6667, 0.3419], ["H", 0.6667, 0.1667, 0.3419], ["H", 0.8333, 0.5, 0.3419], ["H", 0.0, 0.8333, 0.3419], ["H", 1.0, 0.3333, 0.3419], ["Ga", 0.9998, 0.4984, 0.999], ["Ga", 0.1689, 0.8361, 0.0007], ["Ga", 0.9968, 0.0037, 0.9993], ["Ga", 0.1687, 0.3338, 0.9978], ["Ga", 0.3334, 0.6655, 0.0011], ["Ga", 0.3337, 0.1644, 0.9978], ["Ga", 0.5012, 0.4951, 0.001], ["Ga", 0.6626, 0.8289, 0.0018], ["Ga", 0.501, 0.9974, 0.0014], ["Ga", 0.6693, 0.3326, 0.9996], ["Ga", 0.836, 0.6667, 0.0006], ["Ga", 0.8358, 0.1727, 0.9997], ["N", 0.1649, 0.6661, 0.0133], ["N", 0.3344, 0.0002, 0.014], ["N", 0.1674, 0.1667, 0.0123], ["N", 0.3347, 0.4984, 0.0137], ["N", 0.4982, 0.8302, 0.0151], ["N", 0.5008, 0.3288, 0.0135], ["N", 0.6679, 0.6642, 0.0141], ["N", 0.8298, 0.0015, 0.0134], ["N", 0.6681, 0.1668, 0.0139], ["N", 0.8351, 0.4997, 0.0136], ["N", 0.001, 0.8371, 0.013], ["N", 0.0031, 0.3349, 0.0133], ["Ga", 0.1662, 0.6664, 0.0553], ["Ga", 0.3335, 0.0007, 0.0554], ["Ga", 0.1674, 0.1671, 0.0545], ["Ga", 0.3332, 0.4993, 0.0553], ["Ga", 0.4996, 0.8329, 0.0562], ["Ga", 0.5, 0.3321, 0.0552], ["Ga", 0.6667, 0.666, 0.0557], ["Ga", 0.8332, 0.0007, 0.0553], ["Ga", 0.6673, 0.167, 0.0555], ["Ga", 0.8337, 0.4997, 0.0553], ["Ga", 0.0003, 0.8342, 0.0552], ["Ga", 0.0009, 0.3337, 0.055], ["N", 0.0, 0.5, 0.0691], ["N", 0.1667, 0.8333, 0.0691], ["N", 0.0, 0.0, 0.0691], ["N", 0.1667, 0.3333, 0.0691], ["N", 0.3333, 0.6667, 0.0691], ["N", 0.3333, 0.1667, 0.0691], ["N", 0.5, 0.5, 0.0691], ["N", 0.6667, 0.8333, 0.0691], ["N", 0.5, 0.0, 0.0691], ["N", 0.6667, 0.3333, 0.0691], ["N", 0.8333, 0.6667, 0.0691], ["N", 0.8333, 0.1667, 0.0691], ["Ga", 0.0, 0.5, 0.1109], ["Ga", 0.1667, 0.8333, 0.1109], ["Ga", 0.0, 0.0, 0.1109], ["Ga", 0.1667, 0.3333, 0.1109], ["Ga", 0.3333, 0.6667, 0.1109], ["Ga", 0.3333, 0.1667, 0.1109], ["Ga", 0.5, 0.5, 0.1109], ["Ga", 0.6667, 0.8333, 0.1109], ["Ga", 0.5, 0.0, 0.1109], ["Ga", 0.6667, 0.3333, 0.1109], ["Ga", 0.8333, 0.6667, 0.1109], ["Ga", 0.8333, 0.1667, 0.1109], ["N", 0.1667, 0.6667, 0.1246], ["N", 0.3333, 1.0, 0.1246], ["N", 0.1667, 0.1667, 0.1246], ["N", 0.3333, 0.5, 0.1246], ["N", 0.5, 0.8333, 0.1246], ["N", 0.5, 0.3333, 0.1246], ["N", 0.6667, 0.6667, 0.1246], ["N", 0.8333, 1.0, 0.1246], ["N", 0.6667, 0.1667, 0.1246], ["N", 0.8333, 0.5, 0.1246], ["N", 0.0, 0.8333, 0.1246], ["N", 1.0, 0.3333, 0.1246], ["Ga", 0.1667, 0.6667, 0.1664], ["Ga", 0.3333, 1.0, 0.1664], ["Ga", 0.1667, 0.1667, 0.1664], ["Ga", 0.3333, 0.5, 0.1664], ["Ga", 0.5, 0.8333, 0.1664], ["Ga", 0.5, 0.3333, 0.1664], ["Ga", 0.6667, 0.6667, 0.1664], ["Ga", 0.8333, 1.0, 0.1664], ["Ga", 0.6667, 0.1667, 0.1664], ["Ga", 0.8333, 0.5, 0.1664], ["Ga", 0.0, 0.8333, 0.1664], ["Ga", 1.0, 0.3333, 0.1664], ["N", 0.0, 0.5, 0.1801], ["N", 0.1667, 0.8333, 0.1801], ["N", 0.0, 0.0, 0.1801], ["N", 0.1667, 0.3333, 0.1801], ["N", 0.3333, 0.6667, 0.1801], ["N", 0.3333, 0.1667, 0.1801], ["N", 0.5, 0.5, 0.1801], ["N", 0.6667, 0.8333, 0.1801], ["N", 0.5, 0.0, 0.1801], ["N", 0.6667, 0.3333, 0.1801], ["N", 0.8333, 0.6667, 0.1801], ["N", 0.8333, 0.1667, 0.1801], ["Ga", 0.0, 0.5, 0.2219], ["Ga", 0.1667, 0.8333, 0.2219], ["Ga", 0.0, 0.0, 0.2219], ["Ga", 0.1667, 0.3333, 0.2219], ["Ga", 0.3333, 0.6667, 0.2219], ["Ga", 0.3333, 0.1667, 0.2219], ["Ga", 0.5, 0.5, 0.2219], ["Ga", 0.6667, 0.8333, 0.2219], ["Ga", 0.5, 0.0, 0.2219], ["Ga", 0.6667, 0.3333, 0.2219], ["Ga", 0.8333, 0.6667, 0.2219], ["Ga", 0.8333, 0.1667, 0.2219], ["N", 0.1667, 0.6667, 0.2356], ["N", 0.3333, 1.0, 0.2356], ["N", 0.1667, 0.1667, 0.2356], ["N", 0.3333, 0.5, 0.2356], ["N", 0.5, 0.8333, 0.2356], ["N", 0.5, 0.3333, 0.2356], ["N", 0.6667, 0.6667, 0.2356], ["N", 0.8333, 1.0, 0.2356], ["N", 0.6667, 0.1667, 0.2356], ["N", 0.8333, 0.5, 0.2356], ["N", 0.0, 0.8333, 0.2356], ["N", 1.0, 0.3333, 0.2356], ["H", 0.3333, 1.0, 0.2574], ["H", 0.1667, 0.1667, 0.2574], ["H", 0.3333, 0.5, 0.2574], ["H", 0.5, 0.8333, 0.2574], ["H", 0.6667, 0.6667, 0.2574], ["H", 0.6667, 0.1667, 0.2574], ["H", 0.8333, 0.5, 0.2574], ["H", 0.0, 0.8333, 0.2574], ["H", 1.0, 0.3333, 0.2574], ["O", 0.9856, 0.6266, 0.9079], ["Mg", 0.6676, 0.6615, 0.946], ["Mg", 0.6589, 0.9859, 0.6592], ["O", 0.888, 0.2767, 0.7481], ["La", 0.923, 0.9815, 0.8063], ["O", 0.497, 0.7167, 0.7414], ["O", 0.8103, 0.9011, 0.7539], ["Mg", 0.4071, 0.0179, 0.7769], ["O", 0.0668, 0.1689, 0.778], ["O", 0.4852, 0.2991, 0.6898], ["O", 0.5343, 0.7383, 0.8004], ["O", 0.6834, 0.3317, 0.9599], ["O", 0.7159, 0.5005, 0.7478], ["La", 0.0671, 0.3846, 0.7867], ["La", 0.6651, 0.628, 0.8196], ["Mg", 0.5233, 0.8905, 0.8218], ["Mg", 0.9895, 0.1782, 0.66], ["O", 0.4956, 0.4605, 0.7891], ["Mg", 0.658, 0.1525, 0.9423], ["Mg", 0.6239, 0.8757, 0.7668], ["O", 0.5113, 0.83, 0.8621], ["Mg", 0.0272, 0.2904, 0.8597], ["O", 0.5883, 0.1035, 0.8569], ["O", 0.3309, 0.6649, 0.9614], ["O", 0.3234, 0.1655, 0.6407], ["O", 0.1226, 0.6113, 0.7081], ["Mg", 0.356, 0.8506, 0.6562], ["Mg", 0.4926, 0.8152, 0.9395], ["O", 0.1886, 0.3824, 0.8322], ["O", 0.3678, 0.9233, 0.8135], ["La", 0.2916, 0.263, 0.8057], ["La", 0.3071, 0.0203, 0.8527], ["La", 0.3477, 0.8016, 0.7243], ["O", 0.9664, 0.0019, 0.96], ["Mg", 0.9501, 0.4171, 0.7159], ["O", 0.8416, 0.1855, 0.959], ["O", 0.648, 0.8234, 0.6371], ["O", 0.1766, 0.2035, 0.7076], ["O", 0.3064, 0.6621, 0.638], ["Mg", 0.2156, 0.3995, 0.7146], ["Mg", 0.8262, 0.3365, 0.6556], ["La", 0.8236, 0.8336, 0.6682], ["O", 0.7003, 0.298, 0.7987], ["O", 0.8174, 0.4393, 0.6905], ["O", 0.7831, 0.7569, 0.9066], ["Mg", 0.1687, 0.9921, 0.6588], ["Mg", 0.1714, 0.6724, 0.9458], ["La", 0.0118, 0.8645, 0.9328], ["Mg", 0.4684, 0.6589, 0.6524], ["O", 0.6551, 0.3259, 0.6392], ["O", 0.5093, 0.9875, 0.9625], ["O", 0.0332, 0.3336, 0.6911], ["Mg", 0.5985, 0.587, 0.8945], ["O", 0.8115, 0.5499, 0.8502], ["O", 0.4669, 0.6294, 0.9138], ["Mg", 0.5147, 0.3192, 0.9416], ["Mg", 0.3621, 0.001, 0.9419], ["Mg", 0.4313, 0.5824, 0.772], ["O", 0.8235, 0.0281, 0.6859], ["O", 0.0036, 0.4885, 0.6398], ["Mg", 0.7123, 0.1673, 0.7709], ["O", 0.349, 0.5096, 0.6849], ["O", 0.3478, 0.1568, 0.9589], ["O", 0.001, 0.5019, 0.9587], ["O", 0.829, 0.8174, 0.8462], ["Mg", 0.5191, 0.6532, 0.7056], ["O", 0.8267, 0.6509, 0.6393], ["La", 0.3365, 0.5928, 0.8664], ["Mg", 0.9003, 0.7278, 0.8734], ["Mg", 0.4827, 0.1638, 0.6594], ["La", 0.869, 0.7301, 0.7432], ["O", 0.414, 0.245, 0.8462], ["O", 0.5228, 0.552, 0.8576], ["O", 0.3354, 0.9765, 0.6868], ["O", 0.4925, 0.8079, 0.683], ["O", 0.6727, 0.6167, 0.6939], ["O", 0.168, 0.3244, 0.6401], ["Mg", 0.6527, 0.4927, 0.6555], ["Mg", 0.9887, 0.5031, 0.8752], ["O", 0.646, 0.4584, 0.9124], ["Mg", 0.0173, 0.3439, 0.9394], ["O", 0.6525, 0.8165, 0.9622], ["O", 0.011, 0.0124, 0.6407], ["O", 0.0605, 0.3912, 0.897], ["O", 0.3356, 0.8405, 0.9131], ["La", 0.1233, 0.7777, 0.8019], ["O", 0.176, 0.3551, 0.9589], ["O", 0.0085, 0.5523, 0.7916], ["O", 0.8231, 0.1684, 0.6396], ["O", 0.5133, 0.0156, 0.6394], ["O", 0.1778, 0.8415, 0.9605], ["O", 0.5452, 0.0001, 0.7538], ["O", 0.2302, 0.8839, 0.7565], ["O", 0.9038, 0.7598, 0.7902], ["La", 0.6211, 0.3228, 0.8708], ["O", 0.7119, 0.0318, 0.8006], ["O", 0.1611, 0.6621, 0.8567], ["O", 0.0213, 0.8658, 0.695], ["O", 0.5128, 0.1482, 0.9124], ["O", 0.8369, 0.6669, 0.9608], ["O", 0.1757, 0.8367, 0.6391], ["La", 0.3035, 0.1094, 0.7224], ["Mg", 0.518, 0.9849, 0.8916], ["Mg", 0.7953, 0.9979, 0.9482], ["Mg", 0.8337, 0.5099, 0.9393], ["La", 0.0144, 0.6641, 0.6721], ["Mg", 0.6548, 0.4357, 0.7099], ["O", 0.6668, 0.9917, 0.9171], ["La", 0.9452, 0.1132, 0.7284], ["Mg", 0.5917, 0.3616, 0.7749], ["O", 0.8948, 0.3536, 0.8461], ["Mg", 0.1679, 0.4815, 0.6602], ["Mg", 0.3419, 0.3403, 0.6621], ["O", 0.4953, 0.5004, 0.6382], ["O", 0.1594, 0.0167, 0.8189], ["O", 0.4142, 0.1924, 0.7668], ["La", 0.7426, 0.9163, 0.8765], ["Mg", 0.3514, 0.5088, 0.9458], ["O", 0.245, 0.4594, 0.7555], ["Mg", 0.8543, 0.4591, 0.8182], ["Mg", 0.754, 0.1672, 0.8323], ["O", 0.0989, 0.8912, 0.8839], ["O", 0.8908, 0.1025, 0.8485], ["Mg", 0.1673, 0.7622, 0.8902], ["O", 0.5053, 0.4868, 0.9613]]}, "structure_after_r2scan": {"lattice_angstrom": [[9.567, 5.524, 0.0], [-9.567, 5.524, 0.0], [0.0, 0.0, 46.818]], "sites_fractional": [["Ga", 0.0018, 0.5007, 0.5998], ["Ga", 0.1658, 0.8333, 0.599], ["Ga", 0.0039, 0.0039, 0.6002], ["Ga", 0.1678, 0.3341, 0.6002], ["Ga", 0.3268, 0.6672, 0.5977], ["Ga", 0.3335, 0.1697, 0.5992], ["Ga", 0.499, 0.5002, 0.5977], ["Ga", 0.6653, 0.8327, 0.5975], ["Ga", 0.5033, 0.0035, 0.5992], ["Ga", 0.6657, 0.3325, 0.5984], ["Ga", 0.8339, 0.6651, 0.5989], ["Ga", 0.8329, 0.1682, 0.5994], ["N", 0.1623, 0.6674, 0.5846], ["N", 0.3344, 0.0018, 0.5861], ["N", 0.1675, 0.1684, 0.5855], ["N", 0.3319, 0.5014, 0.5853], ["N", 0.4977, 0.8342, 0.5852], ["N", 0.5, 0.3337, 0.585], ["N", 0.6678, 0.6668, 0.5849], ["N", 0.8354, 0.0016, 0.5862], ["N", 0.6677, 0.1675, 0.585], ["N", 0.8342, 0.4988, 0.5855], ["N", 0.9997, 0.8354, 0.5861], ["N", 0.0012, 0.3337, 0.5859], ["Ga", 0.1656, 0.6666, 0.5434], ["Ga", 0.3337, 0.0004, 0.5442], ["Ga", 0.1667, 0.1671, 0.544], ["Ga", 0.3326, 0.4997, 0.5438], ["Ga", 0.4995, 0.8337, 0.5436], ["Ga", 0.4999, 0.3331, 0.5436], ["Ga", 0.6671, 0.6666, 0.5435], ["Ga", 0.8344, 0.0008, 0.5442], ["Ga", 0.6669, 0.1667, 0.5436], ["Ga", 0.8338, 0.4998, 0.5439], ["Ga", 1.0, 0.8339, 0.5442], ["Ga", 0.0004, 0.3335, 0.5442], ["N", 0.0, 0.5, 0.5301], ["N", 0.1667, 0.8333, 0.5301], ["N", 0.0, 0.0, 0.5301], ["N", 0.1667, 0.3333, 0.5301], ["N", 0.3333, 0.6667, 0.5301], ["N", 0.3333, 0.1667, 0.5301], ["N", 0.5, 0.5, 0.5301], ["N", 0.6667, 0.8333, 0.5301], ["N", 0.5, 0.0, 0.5301], ["N", 0.6667, 0.3333, 0.5301], ["N", 0.8333, 0.6667, 0.5301], ["N", 0.8333, 0.1667, 0.5301], ["Ga", 0.0, 0.5, 0.4883], ["Ga", 0.1667, 0.8333, 0.4883], ["Ga", 0.0, 0.0, 0.4883], ["Ga", 0.1667, 0.3333, 0.4883], ["Ga", 0.3333, 0.6667, 0.4883], ["Ga", 0.3333, 0.1667, 0.4883], ["Ga", 0.5, 0.5, 0.4883], ["Ga", 0.6667, 0.8333, 0.4883], ["Ga", 0.5, 0.0, 0.4883], ["Ga", 0.6667, 0.3333, 0.4883], ["Ga", 0.8333, 0.6667, 0.4883], ["Ga", 0.8333, 0.1667, 0.4883], ["N", 0.1667, 0.6667, 0.4747], ["N", 0.3333, 1.0, 0.4747], ["N", 0.1667, 0.1667, 0.4747], ["N", 0.3333, 0.5, 0.4747], ["N", 0.5, 0.8333, 0.4747], ["N", 0.5, 0.3333, 0.4747], ["N", 0.6667, 0.6667, 0.4747], ["N", 0.8333, 1.0, 0.4747], ["N", 0.6667, 0.1667, 0.4747], ["N", 0.8333, 0.5, 0.4747], ["N", 0.0, 0.8333, 0.4747], ["N", 1.0, 0.3333, 0.4747], ["Ga", 0.1667, 0.6667, 0.4329], ["Ga", 0.3333, 1.0, 0.4329], ["Ga", 0.1667, 0.1667, 0.4329], ["Ga", 0.3333, 0.5, 0.4329], ["Ga", 0.5, 0.8333, 0.4329], ["Ga", 0.5, 0.3333, 0.4329], ["Ga", 0.6667, 0.6667, 0.4329], ["Ga", 0.8333, 1.0, 0.4329], ["Ga", 0.6667, 0.1667, 0.4329], ["Ga", 0.8333, 0.5, 0.4329], ["Ga", 0.0, 0.8333, 0.4329], ["Ga", 1.0, 0.3333, 0.4329], ["N", 0.0, 0.5, 0.4192], ["N", 0.1667, 0.8333, 0.4192], ["N", 0.0, 0.0, 0.4192], ["N", 0.1667, 0.3333, 0.4192], ["N", 0.3333, 0.6667, 0.4192], ["N", 0.3333, 0.1667, 0.4192], ["N", 0.5, 0.5, 0.4192], ["N", 0.6667, 0.8333, 0.4192], ["N", 0.5, 0.0, 0.4192], ["N", 0.6667, 0.3333, 0.4192], ["N", 0.8333, 0.6667, 0.4192], ["N", 0.8333, 0.1667, 0.4192], ["Ga", 0.0, 0.5, 0.3774], ["Ga", 0.1667, 0.8333, 0.3774], ["Ga", 0.0, 0.0, 0.3774], ["Ga", 0.1667, 0.3333, 0.3774], ["Ga", 0.3333, 0.6667, 0.3774], ["Ga", 0.3333, 0.1667, 0.3774], ["Ga", 0.5, 0.5, 0.3774], ["Ga", 0.6667, 0.8333, 0.3774], ["Ga", 0.5, 0.0, 0.3774], ["Ga", 0.6667, 0.3333, 0.3774], ["Ga", 0.8333, 0.6667, 0.3774], ["Ga", 0.8333, 0.1667, 0.3774], ["N", 0.1667, 0.6667, 0.3637], ["N", 0.3333, 1.0, 0.3637], ["N", 0.1667, 0.1667, 0.3637], ["N", 0.3333, 0.5, 0.3637], ["N", 0.5, 0.8333, 0.3637], ["N", 0.5, 0.3333, 0.3637], ["N", 0.6667, 0.6667, 0.3637], ["N", 0.8333, 1.0, 0.3637], ["N", 0.6667, 0.1667, 0.3637], ["N", 0.8333, 0.5, 0.3637], ["N", 0.0, 0.8333, 0.3637], ["N", 1.0, 0.3333, 0.3637], ["H", 0.3333, 1.0, 0.3419], ["H", 0.1667, 0.1667, 0.3419], ["H", 0.3333, 0.5, 0.3419], ["H", 0.5, 0.8333, 0.3419], ["H", 0.6667, 0.6667, 0.3419], ["H", 0.6667, 0.1667, 0.3419], ["H", 0.8333, 0.5, 0.3419], ["H", 0.0, 0.8333, 0.3419], ["H", 1.0, 0.3333, 0.3419], ["Ga", 0.9969, 0.4942, 0.0008], ["Ga", 0.1684, 0.837, 0.0007], ["Ga", 0.9973, 0.0031, 0.9989], ["Ga", 0.1692, 0.3337, 0.9986], ["Ga", 0.3326, 0.6664, 0.0006], ["Ga", 0.3347, 0.1657, 0.9979], ["Ga", 0.5001, 0.4947, 0.0017], ["Ga", 0.6618, 0.8276, 0.0014], ["Ga", 0.5014, 0.9978, 0.0016], ["Ga", 0.669, 0.3334, 0.0007], ["Ga", 0.836, 0.6681, 0.0009], ["Ga", 0.8359, 0.1705, 0.0003], ["N", 0.1643, 0.666, 0.0133], ["N", 0.3348, 0.0006, 0.014], ["N", 0.1676, 0.1661, 0.0124], ["N", 0.3346, 0.5003, 0.0138], ["N", 0.4979, 0.8301, 0.0148], ["N", 0.5003, 0.329, 0.0142], ["N", 0.6675, 0.6642, 0.0143], ["N", 0.8297, 0.9993, 0.0135], ["N", 0.6686, 0.1668, 0.0142], ["N", 0.8346, 0.501, 0.0143], ["N", 0.0013, 0.8376, 0.0133], ["N", 0.0028, 0.3321, 0.0142], ["Ga", 0.1664, 0.6667, 0.0552], ["Ga", 0.3336, 0.0008, 0.0554], ["Ga", 0.1672, 0.1668, 0.0545], ["Ga", 0.3331, 0.4998, 0.0553], ["Ga", 0.4995, 0.8328, 0.056], ["Ga", 0.4996, 0.332, 0.0554], ["Ga", 0.6667, 0.6662, 0.0557], ["Ga", 0.8331, 0.0003, 0.0552], ["Ga", 0.6672, 0.1669, 0.0556], ["Ga", 0.8334, 0.5001, 0.0557], ["Ga", 0.0003, 0.8344, 0.0552], ["Ga", 0.0008, 0.3331, 0.0555], ["N", 0.0, 0.5, 0.0691], ["N", 0.1667, 0.8333, 0.0691], ["N", 0.0, 0.0, 0.0691], ["N", 0.1667, 0.3333, 0.0691], ["N", 0.3333, 0.6667, 0.0691], ["N", 0.3333, 0.1667, 0.0691], ["N", 0.5, 0.5, 0.0691], ["N", 0.6667, 0.8333, 0.0691], ["N", 0.5, 0.0, 0.0691], ["N", 0.6667, 0.3333, 0.0691], ["N", 0.8333, 0.6667, 0.0691], ["N", 0.8333, 0.1667, 0.0691], ["Ga", 0.0, 0.5, 0.1109], ["Ga", 0.1667, 0.8333, 0.1109], ["Ga", 0.0, 0.0, 0.1109], ["Ga", 0.1667, 0.3333, 0.1109], ["Ga", 0.3333, 0.6667, 0.1109], ["Ga", 0.3333, 0.1667, 0.1109], ["Ga", 0.5, 0.5, 0.1109], ["Ga", 0.6667, 0.8333, 0.1109], ["Ga", 0.5, 0.0, 0.1109], ["Ga", 0.6667, 0.3333, 0.1109], ["Ga", 0.8333, 0.6667, 0.1109], ["Ga", 0.8333, 0.1667, 0.1109], ["N", 0.1667, 0.6667, 0.1246], ["N", 0.3333, 1.0, 0.1246], ["N", 0.1667, 0.1667, 0.1246], ["N", 0.3333, 0.5, 0.1246], ["N", 0.5, 0.8333, 0.1246], ["N", 0.5, 0.3333, 0.1246], ["N", 0.6667, 0.6667, 0.1246], ["N", 0.8333, 1.0, 0.1246], ["N", 0.6667, 0.1667, 0.1246], ["N", 0.8333, 0.5, 0.1246], ["N", 0.0, 0.8333, 0.1246], ["N", 1.0, 0.3333, 0.1246], ["Ga", 0.1667, 0.6667, 0.1664], ["Ga", 0.3333, 1.0, 0.1664], ["Ga", 0.1667, 0.1667, 0.1664], ["Ga", 0.3333, 0.5, 0.1664], ["Ga", 0.5, 0.8333, 0.1664], ["Ga", 0.5, 0.3333, 0.1664], ["Ga", 0.6667, 0.6667, 0.1664], ["Ga", 0.8333, 1.0, 0.1664], ["Ga", 0.6667, 0.1667, 0.1664], ["Ga", 0.8333, 0.5, 0.1664], ["Ga", 0.0, 0.8333, 0.1664], ["Ga", 1.0, 0.3333, 0.1664], ["N", 0.0, 0.5, 0.1801], ["N", 0.1667, 0.8333, 0.1801], ["N", 0.0, 0.0, 0.1801], ["N", 0.1667, 0.3333, 0.1801], ["N", 0.3333, 0.6667, 0.1801], ["N", 0.3333, 0.1667, 0.1801], ["N", 0.5, 0.5, 0.1801], ["N", 0.6667, 0.8333, 0.1801], ["N", 0.5, 0.0, 0.1801], ["N", 0.6667, 0.3333, 0.1801], ["N", 0.8333, 0.6667, 0.1801], ["N", 0.8333, 0.1667, 0.1801], ["Ga", 0.0, 0.5, 0.2219], ["Ga", 0.1667, 0.8333, 0.2219], ["Ga", 0.0, 0.0, 0.2219], ["Ga", 0.1667, 0.3333, 0.2219], ["Ga", 0.3333, 0.6667, 0.2219], ["Ga", 0.3333, 0.1667, 0.2219], ["Ga", 0.5, 0.5, 0.2219], ["Ga", 0.6667, 0.8333, 0.2219], ["Ga", 0.5, 0.0, 0.2219], ["Ga", 0.6667, 0.3333, 0.2219], ["Ga", 0.8333, 0.6667, 0.2219], ["Ga", 0.8333, 0.1667, 0.2219], ["N", 0.1667, 0.6667, 0.2356], ["N", 0.3333, 1.0, 0.2356], ["N", 0.1667, 0.1667, 0.2356], ["N", 0.3333, 0.5, 0.2356], ["N", 0.5, 0.8333, 0.2356], ["N", 0.5, 0.3333, 0.2356], ["N", 0.6667, 0.6667, 0.2356], ["N", 0.8333, 1.0, 0.2356], ["N", 0.6667, 0.1667, 0.2356], ["N", 0.8333, 0.5, 0.2356], ["N", 0.0, 0.8333, 0.2356], ["N", 1.0, 0.3333, 0.2356], ["H", 0.3333, 1.0, 0.2574], ["H", 0.1667, 0.1667, 0.2574], ["H", 0.3333, 0.5, 0.2574], ["H", 0.5, 0.8333, 0.2574], ["H", 0.6667, 0.6667, 0.2574], ["H", 0.6667, 0.1667, 0.2574], ["H", 0.8333, 0.5, 0.2574], ["H", 0.0, 0.8333, 0.2574], ["H", 1.0, 0.3333, 0.2574], ["O", 0.0105, 0.6293, 0.9149], ["Mg", 0.66, 0.6507, 0.9457], ["Mg", 0.6617, 0.9872, 0.6596], ["O", 0.9112, 0.2932, 0.7482], ["La", 0.9341, 0.0013, 0.8039], ["O", 0.5696, 0.7192, 0.7388], ["O", 0.8305, 0.9465, 0.7562], ["Mg", 0.4264, 0.0159, 0.7752], ["O", 0.1041, 0.2, 0.7759], ["O", 0.4991, 0.2981, 0.6886], ["O", 0.5234, 0.7421, 0.7946], ["O", 0.6846, 0.3354, 0.9615], ["O", 0.7164, 0.488, 0.7463], ["La", 0.0976, 0.4097, 0.7851], ["La", 0.6444, 0.6463, 0.8233], ["Mg", 0.5231, 0.8827, 0.8212], ["Mg", 0.9944, 0.1822, 0.6593], ["O", 0.5041, 0.4664, 0.7892], ["Mg", 0.6635, 0.1601, 0.9444], ["Mg", 0.6365, 0.8911, 0.766], ["O", 0.5404, 0.7692, 0.8537], ["Mg", 0.0225, 0.3019, 0.8588], ["O", 0.5816, 0.05, 0.8557], ["O", 0.3253, 0.6666, 0.9605], ["O", 0.3344, 0.1756, 0.6389], ["O", 0.1484, 0.6131, 0.6997], ["Mg", 0.3529, 0.8505, 0.6564], ["Mg", 0.4917, 0.8175, 0.9385], ["O", 0.1904, 0.3854, 0.8322], ["O", 0.3593, 0.902, 0.8098], ["La", 0.3071, 0.2625, 0.808], ["La", 0.3089, 0.9935, 0.8497], ["La", 0.3614, 0.7852, 0.7242], ["O", 0.9667, 0.9986, 0.9597], ["Mg", 0.9649, 0.4215, 0.7146], ["O", 0.8408, 0.1791, 0.96], ["O", 0.6491, 0.8252, 0.6367], ["O", 0.1998, 0.2116, 0.7044], ["O", 0.3103, 0.6677, 0.6371], ["Mg", 0.2263, 0.4041, 0.7124], ["Mg", 0.8315, 0.3402, 0.6545], ["La", 0.8285, 0.8368, 0.6671], ["O", 0.7225, 0.3069, 0.8002], ["O", 0.8317, 0.4385, 0.6899], ["O", 0.7967, 0.7824, 0.9028], ["Mg", 0.1878, 0.006, 0.6567], ["Mg", 0.1508, 0.6595, 0.9483], ["La", 0.0054, 0.8586, 0.9311], ["Mg", 0.4694, 0.6605, 0.651], ["O", 0.6604, 0.3287, 0.6382], ["O", 0.5104, 0.9909, 0.9626], ["O", 0.042, 0.3316, 0.6909], ["Mg", 0.6141, 0.6103, 0.893], ["O", 0.8054, 0.5738, 0.849], ["O", 0.4714, 0.6304, 0.9146], ["Mg", 0.5208, 0.3253, 0.9416], ["Mg", 0.3591, 0.001, 0.9434], ["Mg", 0.4521, 0.5876, 0.768], ["O", 0.8311, 0.0308, 0.6853], ["O", 0.006, 0.4946, 0.6394], ["Mg", 0.7295, 0.1784, 0.7694], ["O", 0.3558, 0.5115, 0.6829], ["O", 0.3551, 0.1617, 0.9592], ["O", 0.9915, 0.4863, 0.9612], ["O", 0.8343, 0.8459, 0.8428], ["Mg", 0.5257, 0.6402, 0.7025], ["O", 0.8284, 0.6518, 0.6383], ["La", 0.3323, 0.5705, 0.8685], ["Mg", 0.9103, 0.7604, 0.8673], ["Mg", 0.4896, 0.1668, 0.658], ["La", 0.8049, 0.7256, 0.7416], ["O", 0.428, 0.2191, 0.8436], ["O", 0.5149, 0.4989, 0.8605], ["O", 0.328, 0.9811, 0.684], ["O", 0.4963, 0.8079, 0.6828], ["O", 0.6758, 0.6066, 0.6907], ["O", 0.1697, 0.3312, 0.6397], ["Mg", 0.6524, 0.4927, 0.6543], ["Mg", 0.9958, 0.4998, 0.883], ["O", 0.6596, 0.4855, 0.9151], ["Mg", 0.0161, 0.3343, 0.9409], ["O", 0.649, 0.8115, 0.9618], ["O", 0.0209, 0.0156, 0.6406], ["O", 0.0619, 0.3757, 0.8989], ["O", 0.3548, 0.8704, 0.9114], ["La", 0.1148, 0.7936, 0.7906], ["O", 0.1781, 0.3546, 0.9599], ["O", 0.0301, 0.5642, 0.798], ["O", 0.8264, 0.1705, 0.6392], ["O", 0.5143, 0.0141, 0.6392], ["O", 0.1763, 0.8416, 0.9606], ["O", 0.5618, 0.0082, 0.7493], ["O", 0.2592, 0.8916, 0.7501], ["O", 0.8931, 0.7667, 0.787], ["La", 0.6228, 0.3496, 0.8713], ["O", 0.7035, 0.0346, 0.7995], ["O", 0.1709, 0.6418, 0.8643], ["O", 0.9783, 0.8364, 0.7021], ["O", 0.5388, 0.1815, 0.9129], ["O", 0.8355, 0.669, 0.9612], ["O", 0.1715, 0.8367, 0.6387], ["La", 0.3302, 0.1207, 0.7222], ["Mg", 0.5304, 0.019, 0.8955], ["Mg", 0.7938, 0.992, 0.9476], ["Mg", 0.8339, 0.5096, 0.9417], ["La", 0.0117, 0.6712, 0.6734], ["Mg", 0.6687, 0.4301, 0.7084], ["O", 0.6688, 0.9969, 0.9173], ["La", 0.9661, 0.1259, 0.727], ["Mg", 0.6066, 0.3675, 0.7768], ["O", 0.8663, 0.3576, 0.8548], ["Mg", 0.1698, 0.4929, 0.6611], ["Mg", 0.3409, 0.3408, 0.6613], ["O", 0.4962, 0.5013, 0.6371], ["O", 0.1616, 0.0089, 0.816], ["O", 0.4314, 0.1926, 0.7683], ["La", 0.7468, 0.9483, 0.8731], ["Mg", 0.3507, 0.5096, 0.9463], ["O", 0.2691, 0.5139, 0.7488], ["Mg", 0.8667, 0.4759, 0.8223], ["Mg", 0.7446, 0.1763, 0.8305], ["O", 0.1025, 0.8827, 0.8821], ["O", 0.897, 0.1265, 0.8429], ["Mg", 0.1769, 0.7638, 0.893], ["O", 0.5006, 0.4836, 0.9623]]}, "definitions": "The barrier for holes is the channel's valence edge less the insulator's, and that for electrons is the insulator's conduction edge less the channel's. By our own rule, the glass's valence edge passes over one filled level for every 20 anions, which in oxides usually puts it 0.2 to 0.7 eV under the highest, and with nitrogen can put it further. Its conduction edge passes over up to as many empty levels that are spread over fewer than ten atoms.", "run_times": ["r²SCAN and HSE06 on the channel's crystal (4 atoms): 11 s on 16 vCPUs (Intel Xeon).", "melt, quench and vibrations of the glass with PET-MAD, 6 runs (114 atoms): 1,351 to 1,488 s each on 4 vCPUs (Intel Xeon).", "r²SCAN relaxation of the glass in the DFT code, 6 runs (114 atoms): 117 to 315 s each on 16 vCPUs (AMD EPYC, Intel Xeon).", "levels of the glass in the DFT code, once with HSE06 and twice with dielectric-dependent PBE0, 6 runs (114 atoms): 293 to 577 s each on 16 vCPUs (AMD EPYC, Intel Xeon).", "melt and quench of the insulator on the channel with PET-MAD, 10 runs (293 atoms): 881 to 1,518 s each on 16 vCPUs (AMD EPYC, Intel Xeon).", "r²SCAN relaxation of the stack in the DFT code, 10 runs (383 atoms): 364 to 994 s each on 16 vCPUs (AMD EPYC, Intel Xeon)."]}